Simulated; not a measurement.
{"formula": "BaLa2ZnO5", "space_group": "I4/mcm", "property": "point defect", "of": {"defect": "La vacancy"}, "method": {"name": "HSE06 supercell at one k-point, with the atoms held where r²SCAN left them after a search in PBEsol, and corrected for its size", "program": "VASP 6.6.1, with our DFT code for the band gap and the permittivities, and pydefect 0.10.1 for the correction", "known_error": "This sort of defect wasn't checked systematically, but donors' levels deeper than 0.1 eV were 0.3 eV from measured ones on average, and anion vacancies' 0.5 eV; it binds localised holes less deeply than our study in r²SCAN, by up to 2 eV in the widest gaps."}, "notes": ["Charges from +1 to −3 were calculated, in a supercell of 72 atoms whose images lie 9.8 Å apart. There, at one mean-value k-point, away from Γ, VASP relaxed 34 defect structures with PBEsol, and then, with r²SCAN, the best at each charge that the defect held. A relaxation stops, often at its first step in the second functional, once it is predicted to gain under 4 meV more in the first or 8 meV in the second, and that gain is counted. One that runs out of steps may have up to 50 meV left. The size correction (after Kumagai and Oba) uses a static permittivity of 25 to 34 by axis.", "VASP then ran HSE06 on six of the defect's structures and on the perfect cell, with the atoms held. Those are the states that were stable in r²SCAN or might become so, and the hybrid hasn't tested any other charge. The valence-band top is the perfect cell's highest level, moved by r²SCAN's step from its k-point to the true top, and the gap of 4.7 eV is HSE06's by our DFT code.", "At a charge of −1 or above, the vacancy's holes can bond the anions around it in many ways. So further starting structures brought those anions together, or moved one towards the empty site. The most promising new structures, if any, were also relaxed in r²SCAN, and count where it finds them clearly lower. A still lower one isn't ruled out. Much of the conduction-band bottom lies on La, whose 4f levels r²SCAN misplaces, so the defect's levels are less sure than usual.", "Only the nearest neighbours are listed, so longer bonds may be left out.", "The remaining notes are on the crystal's structure and ground state.", "The gap in r²SCAN is typically 20 to 30% too narrow, by our tests."], "caution": "Some of these results are doubtful; see the notes after them.", "structure": {"cell": {"a": 6.905, "c": 11.588}, "sites": [["Ba", "4a", 0, 0, 0.25], ["La", "8h", 0.1747, 0.6747, 0], ["Zn", "4b", 0, 0.5, 0.25], ["O", "4c", 0, 0, 0], ["O", "16l", 0.1452, 0.6452, 0.3661]], "relaxed_in": "r²SCAN", "starting_structure": "a measured one from the Crystallography Open Database"}, "values": {"host_band_gap_eV": 4.65, "stable_charges": [1, 0, -3], "transition_levels": [{"charges": "+1/0", "above_valence_band_eV": 0.66, "below_conduction_band_eV": 3.99}, {"charges": "0/-3", "above_valence_band_eV": 1.02, "below_conduction_band_eV": 3.63}]}, "ground_state": {"method": "r²SCAN", "program": "our DFT code", "energy_above_hull_meV_per_atom": 0, "magnetic_order": "none"}, "notes_on_the_results": {"notes": ["As the Fermi level rises through the gap, the defect's charge goes from +1 to 0, then −3. (+1/0) lies 0.66 eV above the valence-band top and 3.99 eV below the conduction-band bottom. (0/−3) lies 1.02 eV above the valence-band top and 3.63 eV below the conduction-band bottom. It takes more than one electron at once (negative U), and there the charge −1 lies 0.73 eV higher and −2 lies 0.16 eV higher.", "Counting from the valence-band top, the study from r²SCAN's energies, in the same gap, has (+1/0) at 0.64 eV; (0/−2) unsettled at 0.83 eV; (−2/−3) at 1.13 eV. That study's energy at a charge of −2 isn't plain r²SCAN's, whose self-interaction tends to spread a carrier. The trapped hole's energy is taken from its orbital, as calculated in the same structure without that carrier.", "At a charge of −3, its 8 nearest O (at first 2.35 to 2.71 Å away) move about 0.2 Å outwards. At a charge of 0, with one unpaired electron and 93% of the atoms' spin on two O, one O atom nearby moves 1.4 Å, and then has 1 O at 1.36 Å. At a charge of +1, one O atom nearby moves 1.9 Å towards the site, and then has 2 O at 1.46 to 1.52 Å.", "At a charge of 0, HSE06 leaves a force of 1.5 eV/Å, net of any in the perfect cell, on an atom, so that state might gain up to some tenths of an eV by relaxing. With self-interaction taken out, the study in r²SCAN traps a hole 1.13 eV from the valence-band top, at a charge of −2. Methods can differ by half an eV or more on such a carrier, even on one structure.", "HSE06 often makes so wide a gap too narrow, by a few tenths of an eV or, in the widest, by over 2 eV, so levels may lie further from one edge or both than is given, and one just inside the true gap may be missed."]}, "run_times": {"this_property": ["Our DFT code, r²SCAN single point (18 atoms, 32 k-points): 10 s on 4 vCPUs (AMD EPYC).", "Our DFT code, HSE06 single point with band energies (18 atoms, 16 k-points, bands at 1 k-point): 37 s on 16 vCPUs (AMD EPYC).", "Our DFT code, r²SCAN single point with band energies (18 atoms, 75 k-points, bands at 4 k-points): 11 s on 4 vCPUs (AMD EPYC).", "Our DFT code, r²SCAN DFPT Γ-point phonons, permittivity and Born charges with their ground state (18 atoms, 32 k-points, further k-points of its own for the field's response): 23 s on 16 vCPUs (AMD EPYC).", "pydefect, finite-size charge corrections, 50 runs: 2 to 8 s each on 4 vCPUs, summing to 2.6 min.", "Its runs, timed or not, include those on the perfect crystal, and the semilocal search for the defect's structures."]}}